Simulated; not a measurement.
{"formula": "Mg3Ga4Ge2", "space_group": "P-62m", "property": "Bader charges", "method": {"name": "r²SCAN, with Bader's analysis of the density", "program": "our DFT code", "known_error": "In our tests on over 100 crystals, our DFT code's and VASP's mean charges of an element differed by 0.01 e in the median, and by about 0.3 e at most, in perchlorates, where our DFT code's match a calculation with all the electrons."}, "notes": ["Sites are numbered by element in the order of the structure's list, and are given only where an element's atoms differ by 0.05 e or more.", "A Bader charge is not an oxidation state: in a salt it's usually smaller, and in an alloy it also counts how the atoms share the space.", "Our own script averages the atoms' charges, and gives any maximum of the density on a bond between two like atoms of a non-metal or metalloid to those atoms.", "Electrons between the atoms, as in an electride, count as an atom's unless the density has a maximum there."], "structure": {"cell": {"a": 6.916, "c": 4.049}, "sites": [["Mg", "3f", 0.4111, 0, 0], ["Ga", "1a", 0, 0, 0], ["Ga", "3g", 0.7435, 0, 0.5], ["Ge", "2d", "1/3", "2/3", 0.5]], "relaxed_in": "r²SCAN", "starting_structure": "a calculated one from the Alexandria database"}, "values": {"mean_charges_e": {"Mg": 1.57, "Ga": -0.36, "Ge": -1.64}, "charges_of_unlike_sites_e": {"Ga1": -0.76, "Ga2": -0.22}, "mean_basin_volumes_Å3": {"Mg": 7.0, "Ga": 21.1, "Ge": 31.1}}, "ground_state": {"method": "r²SCAN", "program": "our DFT code", "energy_above_hull_meV_per_atom": 100, "magnetic_order": "none"}, "run_times": {"this_property": ["Our DFT code, r²SCAN single point with Bader charges (9 atoms, 588 k-points): 17 s on 4 vCPUs (AMD EPYC)."]}}